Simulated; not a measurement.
{"formula": "KTi2Cl6", "space_group": "C2/m", "property": "magnetic ordering temperature, exchange couplings and magnons", "method": {"name": "r²SCAN+U+rVV10 (U = 1.4 eV on Ti) fit to collinear orders' energies, with a classical Monte Carlo", "program": "The DFT code and UppASD 6.0.2", "known_error": "On oxides and fluorides with a U it was mostly too low, and came within a quarter of the measured ordering temperature for 7 of 9 in our first test but only 1 of 11 in a second, where it gave 0.1 to 2 times the measured one, and it was far too high for a ferromagnetic iodide."}, "notes": ["These values belong to the calculated collinear order, which may well not be the real one, and another order would have others.", "The couplings are from the energies of collinear orders, with the relaxed crystal held. 15 runs were made, in cells of up to 18 atoms. The k-meshes have 36 to 72 points.", "The Curie–Weiss temperature is much rougher than an ordering temperature, and can have the wrong sign where couplings compete.", "A coupling's neighbours are the number of such pairs that an atom of its first site has, on average.", "With the same couplings, quantum spins S would have mean-field and Curie–Weiss temperatures (S + 1)/S times as large as these classical ones.", "With a U the couplings and magnons may still be too strong. Classical spins order too low, which can hide that in the temperature.", "The remaining notes are on the crystal's structure and ground state.", "In our tests on five chlorides and bromides, the gap in r²SCAN with a U was up to 1.5 eV too narrow.", "r²SCAN+U+rVV10 can choose the wrong magnetic order, or give one to a crystal that really has none.", "A U can give moments to a compound with one d electron that really has none, as it does the metal SrVO₃, and VO₂, whose ions really pair.", "With a U, an order of the d orbitals can distort a crystal far more than it really does."], "caution": "The crystal's structure or ground state is in some doubt; see the notes after the results.", "values": {"curie_temperature_K": null, "mean_field_temperature_K": null, "curie_weiss_temperature_K": 486, "model_keeps_the_order": true, "magnon_bandwidth_meV": null, "mean_spins_with_what_they_induce_μB": {"Ti": 1.5}, "chief_couplings": [{"pair": "Ti–Ti", "distance_Å": 3.43, "neighbours": 1, "J_meV": 122.9}, {"pair": "Ti–Ti", "distance_Å": 3.76, "neighbours": 2, "J_meV": 9.3}, {"pair": "Ti–Ti", "distance_Å": 6.27, "neighbours": 4, "J_meV": -3.9}, {"pair": "Ti–Ti", "distance_Å": 6.41, "neighbours": 2, "J_meV": -5.1}, {"pair": "Ti–Ti", "distance_Å": 7.26, "neighbours": 2, "J_meV": 5.0}]}, "structure": {"cell": {"a": 6.406, "b": 10.778, "c": 7.021, "beta": 90.55}, "sites": [["K", "2a", 0, 0, 0], ["Ti", "4h", 0, 0.341, 0.5], ["Cl", "4i", 0.369, 0, 0.7194], ["Cl", "8j", 0.1727, 0.176, 0.305]], "relaxed_in": "r²SCAN+U+rVV10 (U = 1.4 eV on Ti)", "starting_structure": "a calculated one from the Alexandria database"}, "ground_state": {"method": "r²SCAN+U+rVV10", "program": "dft", "energy_above_hull_meV_per_atom": 7, "magnetic_order": "ferromagnetic", "kind_of_order_is_decided_in_this_method": false}, "notes_on_the_results": {"notes": ["They are fitted to E = −Σ J e·e over pairs of unit vectors, so a positive J favours parallel spins. There are 6 couplings, out to 7.3 Å, which take in those of longer bonds. Of the couplings, 1 is too small to tell from none, and taken as none. The fit misses the energies by 0.05 meV per spin, where those energies span 150 meV per spin.", "All of one atom's couplings add up to: Ti +126 meV.", "In the model this order is stable against every small turn, so no spiral, canting or other order lies lower.", "In a classical Monte Carlo (UppASD) it is disordered even at a twenty-fifth of the 486 K of mean field, so no ordering temperature or magnons are given.", "The remaining notes are on the crystal's structure and ground state.", "The crystal's relaxation began in space group P-31m with 9 atoms in the primitive cell, and didn't keep that symmetry.", "The magnetic order is undecided, since the lowest states are too close to rank with confidence."]}, "run_times": {"this_property": ["r²SCAN+U+rVV10 single point, 2 runs (9 atoms, 72 k-points, spin-polarised): 20 to 75 s each on 4 vCPUs (Intel Xeon).", "r²SCAN+U+rVV10 single point, 13 runs (18 atoms, spin-polarised): from 9 s (36 k-points) to 23 s (45 k-points) on 16 vCPUs, summing to 3.3 min.", "UppASD, classical Heisenberg Monte Carlo temperature scan with the model's ground state and spin waves (2 spins and 11 couplings per cell, supercells of some thousands of spins): 9 s on 16 vCPUs (AMD EPYC).", "Together these used 62 vCPU-minutes."]}}